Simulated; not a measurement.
{"formula": "Mg14GaBi", "space_group": "Amm2", "property": "electric field gradients and quadrupole couplings", "method": {"name": "r²SCAN", "program": "dft", "known_error": "In our tests on 74 crystals, 83 quadrupole couplings of various elements lay typically 10% from the measured ones, and within 25% four times in five, though small ones can be far off."}, "notes": ["The gradients are for atoms at rest. Vzz is the tensor's principal value of largest size. A coupling is the size of eQVzz/h, for the isotope's tabulated quadrupole moment Q (Stone, IAEA, INDC(NDS)-0833, 2021, and for Bi arXiv:2503.19488). A site's number counts its element's sites in the structure's order. The gradients are calculated with harder PAW data than usual, which can change the gradients at elements other than Bi by about a tenth.", "Spin–orbit coupling is left out, which can move the gradients at and beside Bi. In our tests it moved some heavy elements' by next to nothing, and Bi's in Bi₂Se₃ by over half."], "caution": "Some of these results are doubtful; see the notes after them.", "structure": {"cell": {"a": 10.288, "b": 6.432, "c": 10.945}, "sites": [["Mg", "2a", 0, 0, 0], ["Mg", "2a", 0, 0, 0.4989], ["Mg", "4c", 0.2449, 0, 0.6703], ["Mg", "4c", 0.2532, 0, 0.1678], ["Mg", "4d", 0, 0.2486, 0.2506], ["Mg", "4e", 0.5, 0.2489, 0.7507], ["Mg", "8f", 0.252, 0.2439, 0.9183], ["Ga", "2b", 0.5, 0, 0.0049], ["Bi", "2b", 0.5, 0, 0.503]], "relaxed_in": "r²SCAN", "starting_structure": "a calculated one from the Alexandria database"}, "values": {"sites": {"Mg1": {"Vzz_1e21_V_per_m2": 0.13, "asymmetry": 0.38, "isotope": "25Mg", "quadrupole_coupling_size_MHz": 0.614, "highest_NQR_line_MHz": 0.179}, "Mg2": {"Vzz_1e21_V_per_m2": 0.12, "asymmetry": 0.52, "isotope": "25Mg", "quadrupole_coupling_size_MHz": 0.558, "highest_NQR_line_MHz": 0.16}, "Mg3": {"Vzz_1e21_V_per_m2": 0.47, "asymmetry": 0.25, "isotope": "25Mg", "quadrupole_coupling_size_MHz": 2.25, "highest_NQR_line_MHz": 0.667}, "Mg4": {"Vzz_1e21_V_per_m2": 0.28, "asymmetry": 0.12, "isotope": "25Mg", "quadrupole_coupling_size_MHz": 1.34, "highest_NQR_line_MHz": 0.4}, "Mg5": {"Vzz_1e21_V_per_m2": 0.2, "asymmetry": 0.57, "isotope": "25Mg", "quadrupole_coupling_size_MHz": 0.979, "highest_NQR_line_MHz": 0.278}, "Mg6": {"Vzz_1e21_V_per_m2": -0.77, "asymmetry": 0.67, "isotope": "25Mg", "quadrupole_coupling_size_MHz": 3.7, "highest_NQR_line_MHz": 1.03}, "Mg7": {"Vzz_1e21_V_per_m2": -0.46, "asymmetry": 0.6, "isotope": "25Mg", "quadrupole_coupling_size_MHz": 2.2, "highest_NQR_line_MHz": 0.621}, "Ga": {"Vzz_1e21_V_per_m2": 6.17, "asymmetry": 0.01, "isotope": "69Ga", "quadrupole_coupling_size_MHz": 25.5, "highest_NQR_line_MHz": 12.8}, "Bi": {"Vzz_1e21_V_per_m2": -9.79, "asymmetry": 0.52, "Vzz_axis": "along c", "isotope": "209Bi", "quadrupole_coupling_size_MHz": 99.9, "highest_NQR_line_MHz": 16.3}}}, "ground_state": {"method": "r²SCAN", "program": "dft", "energy_above_hull_meV_per_atom": 67, "magnetic_order": "none"}, "notes_on_the_results": {"notes": ["By Löwdin's projections, Bi's p orbital along the axis of Vzz holds 1.55 electrons, and the two across it 1.39 each on average. These counts move charge from anions to cations, so they compare only between sites with like neighbours, and to about 0.03 electron. In our tests an imbalance of under 0.2 electron followed the gradient poorly.", "At Mg1, Mg2, Mg3, Mg4, Mg5, Mg6, Mg7 and Ga, a coarser mesh of k-points may change the gradient by up to a quarter, or by 0.04 × 10²¹ V/m² where it is small.", "The remaining notes are on the crystal's structure and ground state.", "Another structure of this formula, one from the Materials Project in space group P-6m2, lies 12 meV per atom below the crystal."]}, "run_times": {"this_property": ["r²SCAN single point with electric field gradients, 2 runs (16 atoms, 800 eV cutoff): 40 s (256 k-points) and 89 s (600 k-points) on 16 vCPUs (AMD EPYC).", "r²SCAN single point (16 atoms, 576 k-points): 49 s on 16 vCPUs (AMD EPYC).", "Together these used 47 vCPU-minutes."]}}